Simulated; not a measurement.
{"formula": "LiInMo3O8", "space_group": "P3m1", "property": "point defect", "of": {"defect": "Mg on Li's site"}, "method": {"name": "r²SCAN supercell at one k-point, searched from several starting structures in PBEsol, corrected for its size, and set against HSE06's band edges", "program": "VASP 6.6.1, with our DFT code for the band edges and the permittivity, and pydefect 0.10.1 for the correction"}, "notes": ["Charges from +1 to −1 were calculated, in a supercell of 78 atoms whose images lie 9.9 Å apart. There, at one mean-value k-point, away from Γ, VASP relaxed ten defect structures with PBEsol, and then, with r²SCAN, the best at each charge that the defect held. A relaxation stops, often at its first step in the second functional, once it is predicted to gain under 4 meV more in the first or 8 meV in the second, and that gain is counted. One that runs out of steps may have up to 50 meV left. The size correction (after Kumagai and Oba) uses a static permittivity of 8.5 to 16.1 by axis.", "Only the nearest neighbours are listed, so longer bonds may be left out. In such a compound of Mo, HSE06's gap may be too wide as well as too narrow, and the levels' depths err with it. The edges' error also passes into the formation energies of charged states, and of those with a shallow or localised carrier.", "The remaining notes are on the crystal's structure and ground state.", "The gap in r²SCAN is typically 20 to 30% too narrow, by our tests."], "caution": "Some of these results are doubtful; see the notes after them.", "values": {"host_band_gap_eV": 2.68, "stable_charges": [1, 0], "further_charges_may_be_stable": true, "transition_levels": [{"charges": "+1/0", "above_valence_band_eV": null, "below_conduction_band_eV": null}], "formation_energy_with_fermi_level_at_valence_band_top_eV": {"+1": -1.19, "0": null}, "formation_energy_with_fermi_level_in_mid_gap_eV": 0.16, "growth_for_these_energies": {"favours_the_defect": "most", "chemical_potentials_from_elements_at_0_K_eV": {"Mg": -3.25, "Li": -2.53}, "in_equilibrium_with": ["solid MoO₂ from the Materials Project", "solid InO from Alexandria", "solid Mg₂Mo₃O₈ from our own calculations"]}, "unpaired_electrons": {"+1": 0, "0": 1}}, "structure": {"cell": {"a": 5.737, "c": 5.02}, "sites": [["Li", "1a", 0, 0, 0], ["In", "1b", "1/3", "2/3", 0.0331], ["Mo", "3d", 0.813, 0.187, 0.555], ["O", "1a", 0, 0, 0.3604], ["O", "1c", "2/3", "1/3", 0.8352], ["O", "3d", 0.1587, 0.8413, 0.7795], ["O", "3d", 0.5007, 0.4993, 0.3174]], "relaxed_in": "r²SCAN", "starting_structure": "a calculated one from the Materials Project"}, "ground_state": {"method": "r²SCAN", "program": "our DFT code", "energy_above_hull_meV_per_atom": 0, "magnetic_order": "none"}, "notes_on_the_results": {"notes": ["Aligned by the mean electrostatic potential, HSE06's valence-band top lies 0.56 eV below r²SCAN's, and its conduction-band bottom 0.39 eV above r²SCAN's, whose gap is 1.73 eV with the supercell's settings. Unless it is said below, a deep level stays put while those edges move, so its depth changes by that edge's shift.", "It isn't known whether the defect can turn negative.", "At a charge of +1, it has 4 O at 1.84 to 1.94 Å, where Li had 4 O at 1.81 to 1.93 Å. At a charge of 0 the defect has the localised electron. 32% of its orbital is on one Mo, with 35% in all on two more Mo and 16% in all on two O nearby. The first Mo's 6 bonds to O, of 1.94 to 2.12 Å, lengthen by between 0.00 and 0.04 Å.", "The following capture's numbers are only for information, and aren't settled, since the energy of one of its two charges isn't. At a charge of 0 the defect can capture a hole from the valence-band top, which frees 2.08 eV. The atoms then move, by 0.9 amu^½ Å in mass-weighted distance, and give 0.46 eV to phonons, so the emission peaks at 1.62 eV. Of that relaxation, 0.18 eV is the correction for the cell's size, mostly for the ions' polarisation beyond it. The motion and its forces are only those within the cell. By the forces that set off that motion, the phonons' mean energy is 80 meV, and so the Huang–Rhys factor is 5.8. That makes the band 0.46 eV wide at half its height in the cold, and 0.48 eV at 300 K. The two states' parabolas cross 1.4 eV up, which is the classical barrier to capture without light. Any error in HSE06's gap passes into these energies.", "At a charge of −1 the extra electrons spread widely from each of the search's usual starting structures that settled in PBEsol, whose conduction band lies too low. So four distorted starting structures were relaxed again at a k-point where that band lies 0.10 eV higher. None gave a settled structure with those electrons localised in the gap. A DX centre isn't ruled out.", "At a charge of 0 the electron is loosely trapped. In our tests such ones came out up to 1.1 eV deeper than in HSE06, so that charge's energy and levels aren't settled.", "These numbers aren't settled, and are only for information. With the Fermi level at the valence-band top, the formation energy came out at 0.89 eV at a charge of 0. A localised carrier's energy is from an orbital of the distorted cell without it, and moves with its band edge from r²SCAN to HSE06. Counted from the valence-band top, the runs put the level (+1/0) at 2.08 eV.", "O₂ is taken as no richer than at 1000 K and 1 bar, and all else is at 0 K. With the Fermi level less than 1.19 eV above the valence-band top its energy is below zero, so it would form until it had pushed the Fermi level back."], "on_the_method": {"known_error": "Twenty donors' levels were 0.15 eV from measured ones on average, but the seven deeper than 0.1 eV were 0.4 off and the worst 1.4; formation energies were 0.5 eV off for Schottky and Frenkel pairs, nearly all in halides, and a like calculation of neutral oxygen vacancies was 0.8 eV off."}}, "run_times": {"this_property": ["Our DFT code, r²SCAN single point (13 atoms, 80 k-points): 7 s on 4 vCPUs (Intel Xeon).", "Our DFT code, HSE06 single point with band energies (13 atoms, 80 k-points, bands at 2 k-points): 38 s on 16 vCPUs (Intel Xeon).", "Our DFT code, r²SCAN single point with band energies (13 atoms, 150 k-points, bands at 4 k-points): 11 s on 4 vCPUs (Intel Xeon).", "Our DFT code, r²SCAN DFPT Γ-point phonons, permittivity and Born charges with their ground state (13 atoms, 150 k-points, further k-points of its own for the field's response): 49 s on 16 vCPUs (Intel Xeon).", "pydefect, finite-size charge corrections, 16 runs: 2 to 3 s each on 4 vCPUs, summing to 40 s.", "Its runs, timed or not, include those on the perfect crystal, and any on an element, but not those behind its hull of competing phases."]}}